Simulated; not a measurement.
{"property": "adsorption energy", "adsorbate": "WCl6", "adsorbate_name": "tungsten hexachloride", "adsorbate_formula": "Cl6W", "surface": "a free monolayer of MoS₂", "series": ["Adsorption of compounds of W on a free monolayer of MoS₂, changing the ligands"], "definition": "The energy of the slab with one adsorbate, less those of the relaxed clean slab and the free adsorbate, so that a negative one means binding. It has no zero-point, thermal or spin–orbit term.", "method": "Plane-wave PAW DFT, with a dipole correction and Gaussian smearing of 0.01 eV, extrapolated to none. r²SCAN+rVV10 relaxed the slabs at a cutoff of 570 eV with a shifted 2×2 mesh. rev-vdW-DF2, RPBE-D3, HSE06-D3 and ωB97M-V are self-consistent single points on those structures, at 510 eV (570 for ωB97M-V). D3 is the dftd3 library's, with zero damping for RPBE and Becke–Johnson damping for HSE06. The free adsorbate is in a box, at Γ. The DFT code's cutoffs are the middle of a smooth edge, and its single points have its search for lower electronic states. The slab's runs have no spin, and that with the adsorbate was tested for a magnetic state.", "slab": "The sheet has the bulk crystal's lattice, and one atom is held so that it can't drift. Its cell has 32 S and 16 Mo, and one adsorbate on one side, which is 0.72 per nm².", "search": "The learned potential PET-MAD with D3 and another learned potential proposed poses from 240 starts and 48 further moves. DFT took a few steps in 8 trials, and went on to relax 4. The search was for the whole molecule, and didn't look for its reactions, whose products may lie much lower. Starts were put in contact, so a barrier may lie between the gas and a structure here.", "known_errors": "Against 9 measured energies of hydrocarbons, N₂ and CO on graphite or graphene, r²SCAN+rVV10 passed our check. It missed them by 0.01 eV on average (3% of their mean), and changes between like cases by 0.02 eV (7%). The other methods' errors in the energies were 6% in rev-vdW-DF2 and 6% in RPBE-D3. None of those adsorbates had Cl or W, so this case counts as unchecked. In 76 adsorptions of molecules on silicon and, less often, its oxide and nitride, mostly weak ones, the mean differences from our values corrected to CCSD(T) were 8% (0.05 eV) for r²SCAN+rVV10, 10% for rev-vdW-DF2, 12% for ωB97M-V, 15% for RPBE-D3 and 17% for HSE06-D3. In 70 random cases, two searches that were at least as thorough as this one differed by over 0.05 eV in five (by up to 1.2 eV, or about 50%), and in a sixth only one of them found a minimum with the molecule whole. So a lower structure is missed in a few per cent or more. In 25 cases, 1.3 to 2 times the area moved the energy by 0.02 eV on average (1%), and 0.19 at most. In 27 cases on nine crystalline faces, a slab half as thick again moved it by 0.01 eV on average (1%) and 0.08 at most, but on rutile TiO₂(110) the thickness moved it by up to 0.3 eV (12%).", "adsorption_energy_eV": {"r²SCAN+rVV10": -0.52, "rev-vdW-DF2": -0.5, "RPBE-D3": -0.59, "HSE06-D3": -0.84, "ωB97M-V": -0.59}, "agreement": "The 5 functionals agree on the sign. They span 0.34 eV, or 65% of r²SCAN+rVV10's value.", "log10_of_the_desorption_rate_per_s": {"about": "Only an estimate, which takes the binding energy for the barrier. Its prefactor of 1e16 per second is assumed, and could be off by two or three powers of ten. Each 0.1 eV of error in the energy is about another, and r²SCAN+rVV10 mostly binds too strongly, so the true rate is probably higher, and may lie outside the range. A reaction may come first.", "150 °C": {"r²SCAN+rVV10": 10, "range_over_the_functionals": [6, 10]}, "300 °C": {"r²SCAN+rVV10": 11, "range_over_the_functionals": [9, 12]}}, "in_r²SCAN+rVV10": {"geometry": {"about": "A bond here is a distance within 0.4 Å of the sum of two covalent radii, or 0.3 Å with H.", "binding": "No atom of it is within bonding distance of the surface, and it has no ordinary hydrogen bond.", "pair_that_comes_nearest_to_a_bond_ang": {"adsorbate Cl to surface S": 3.54}, "height_of_its_lowest_Cl_over_the_outermost_S_ang": 3.05, "its_most_changed_bonds_free_and_adsorbed_ang": {"W–Cl": [[2.291, 2.295], [2.291, 2.295], [2.291, 2.294], [2.291, 2.292]]}, "largest_move_in_the_slab_but_for_H_ang": {"S": 0.01}, "shortest_distance_to_its_periodic_images_ang": 9.45}, "parts_of_the_energy_eV": {"straining_the_slab": 0.0, "straining_the_adsorbate": 0.0, "joining_the_two_in_those_shapes": -0.52}, "rVV10's_term_within_the_whole_eV": -0.38, "bader_charges_e": {"net_on_the_adsorbate's_atoms": -0.07}, "dipole_of_the_free_adsorbate_debye": 0.0, "shift_of_the_vacuum_level_on_adsorption_eV": 0.15, "structure": {"about": "In Å, from the slab's nearest atom, with z along the outward normal.", "cell_ang": [[12.693, 0.0, 0.0], [-6.346, 10.992, 0.0], [0.0, 0.0, 24.0]], "adsorbate": ["W 3.17 1.83 4.38", "Cl 3.17 3.70 3.05", "Cl 3.18 -0.05 5.70", "Cl 4.80 0.90 3.05", "Cl 1.56 0.89 3.05", "Cl 4.79 2.77 5.71", "Cl 1.55 2.75 5.70"], "nearest_atoms_of_the_slab": ["S 0.00 0.00 0.00", "S 6.35 0.00 0.00", "S 3.18 5.50 0.00", "S 3.18 0.00 0.00", "S 4.76 2.75 0.00", "S 1.59 2.75 0.00", "Mo 1.59 0.92 -1.55", "Mo 4.76 0.92 -1.55", "Mo 3.18 3.66 -1.55", "S 1.59 -2.75 0.01"]}}, "orbital_levels_from_the_vacuum_eV": {"about": "A thin slab's edges differ from a thick crystal's, and may be those of either face. An empty level within 1.2 eV of the vacuum is left out.", "r²SCAN+rVV10": {"clean_slab_over_the_whole_zone": {"highest_filled": -6.16, "lowest_empty": -4.4}, "free_adsorbate": {"highest_filled": -8.13, "lowest_empty": -5.73}, "clean_slab_on_the_mesh": {"highest_filled": -6.19, "lowest_empty": -4.34}, "with_the_adsorbate_on_the_mesh": {"highest_filled": -6.32, "lowest_empty": -5.7, "shares_of_those_on_the_adsorbate": [0.02, 0.98]}}, "HSE06": {"clean_slab_over_the_whole_zone": {"highest_filled": -6.38, "lowest_empty": -4.23}, "free_adsorbate": {"highest_filled": -8.75, "lowest_empty": -5.55}, "clean_slab_on_the_mesh": {"highest_filled": -6.44, "lowest_empty": -4.16}, "with_the_adsorbate_on_the_mesh": {"highest_filled": -6.53, "lowest_empty": -5.52, "shares_of_those_on_the_adsorbate": [0.01, 0.99]}}}, "runs_below": "They are those on the slab with its adsorbate, and any that ran out of memory. The references' had like inputs, and are left out with their warnings. The first steps were stopped after six on purpose, which the DFT code can call a failure.", "run_times": ["relaxations with a learned potential, and not DFT (55 atoms): 18 s on one shared H100.", "search for poses with the learned potential PET-MAD-S 1.6.0 and D3 (55 atoms): 381 s on 16 vCPUs (AMD EPYC).", "r²SCAN+rVV10 first steps from several poses in the DFT code, 2 runs (55 atoms): 321 to 337 s each on 8 vCPUs (AMD EPYC).", "r²SCAN+rVV10 relaxation, 2 runs (55 atoms): 47 to 52 s each on 8 vCPUs (AMD EPYC).", "r²SCAN+rVV10 single point, 2 runs (55 atoms): 435 to 583 s each on 8 vCPUs (AMD EPYC, Intel Xeon).", "rev-vdW-DF2 and RPBE single points (55 atoms): 56 s on 8 vCPUs (AMD EPYC).", "HSE06 single point (55 atoms): 1,461 s on 8 vCPUs (Intel Xeon).", "run in the DFT code that needed more memory: 2,579 s on 8 vCPUs (Intel Xeon).", "ωB97M-V single point (55 atoms): 3,999 s on 16 vCPUs (Intel Xeon)."]}